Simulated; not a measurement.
{"formula": "Y6TeO12", "space_group": "R-3", "property": "point defect", "of": {"defect": "Sb on Te's site"}, "method": {"name": "DD-RSH-CAM supercell at one k-point, with the atoms held where r²SCAN left them after a search in PBEsol, and corrected for its size", "program": "VASP 6.6.1, with our DFT code for the band gap and the permittivities, and pydefect 0.10.1 for the correction", "known_error": "Four deep acceptors' levels were 0.4 to 1.2 eV deeper than measured."}, "notes": ["Charges from +1 to −1 were calculated, in a supercell of 76 atoms whose images lie 9.8 Å apart. There, at one mean-value k-point, away from Γ, VASP relaxed nine defect structures with PBEsol, and then, with r²SCAN, the best at each charge that the defect held. A relaxation stops, often at its first step in the second functional, once it is predicted to gain under 4 meV more in the first or 8 meV in the second, and that gain is counted. One that runs out of steps may have up to 50 meV left. The size correction (after Kumagai and Oba) uses a static permittivity of 13.5 to 14.3 by axis.", "VASP then ran DD-RSH-CAM on three of the defect's structures and on the perfect cell, with the atoms held. Those are the states that were stable in r²SCAN or might become so, and the hybrid hasn't tested any other charge. The valence-band top is the perfect cell's highest level, moved by r²SCAN's step from its k-point to the true top, and the gap of 6.3 eV is DD-RSH-CAM's by our DFT code. These values leave out spin–orbit coupling, which hardly changes the ground state's gap. DD-RSH-CAM's share of exact exchange falls from 100% at short range to 26% at long range, which is the inverse of the crystal's electronic permittivity, and is half way between at 0.3 Å.", "This Sb has no valence electron left to give once the defect's charge is −1, so at +1 the further holes are on the host's atoms. Only the nearest neighbours are listed, so longer bonds may be left out.", "The remaining notes are on the crystal's structure and ground state.", "The gap in r²SCAN is typically 20 to 30% too narrow, by our tests."], "caution": "Some of these results are doubtful; see the notes after them.", "values": {"host_band_gap_eV": 6.27, "stable_charges": [1, 0, -1], "further_charges_may_be_stable": true, "transition_levels": [{"charges": "+1/0", "above_valence_band_eV": 1.15, "below_conduction_band_eV": 5.12}, {"charges": "0/-1", "above_valence_band_eV": 1.65, "below_conduction_band_eV": 4.62}]}, "structure": {"cell": {"a": 9.784, "c": 9.333}, "sites": [["Y", "18f", 0.0415, 0.2532, 0.6441], ["Te", "3a", 0, 0, 0], ["O", "18f", 0.0318, 0.2241, 0.4011], ["O", "18f", 0.0408, 0.185, 0.8888]], "relaxed_in": "r²SCAN", "starting_structure": "a calculated one from the Materials Project"}, "ground_state": {"method": "r²SCAN", "program": "our DFT code", "energy_above_hull_meV_per_atom": 0, "magnetic_order": "none"}, "notes_on_the_results": {"notes": ["As the Fermi level rises through the gap, the defect's charge goes from +1 to 0, then −1. (+1/0) lies 1.15 eV above the valence-band top and 5.12 eV below the conduction-band bottom. (0/−1) lies 1.65 eV above the valence-band top and 4.62 eV below the conduction-band bottom.", "Counting from the valence-band top, the study from r²SCAN's energies, in HSE06's gap of 4.7 eV, has (0/−1) at 1.08 eV. That puts (0/−1) 3.67 eV below HSE06's conduction-band bottom. That study's energy at a charge of 0 isn't plain r²SCAN's, whose self-interaction tends to spread a carrier. The trapped hole's energy is taken from its orbital, as calculated in the same structure without that carrier.", "At a charge of −1, it has 6 O at 2.00 Å, where Te had 6 O at 1.95 Å. At a charge of 0, with one unpaired electron and 83% of the atoms' spin on two O, it has 6 O at 2.01 Å, where Te had 6 O at 1.95 Å. At a charge of +1, it has 6 O at 1.91 to 2.09 Å, where Te had 6 O at 1.95 Å, and lies 0.3 Å off the site, and two O have formed a bond of 1.57 Å.", "At a charge of +1, DD-RSH-CAM leaves a force of 0.9 eV/Å, net of any in the perfect cell, on an atom, so that state might gain up to some tenths of an eV by relaxing. With self-interaction taken out, the study in r²SCAN traps a hole 1.08 eV from the valence-band top, at a charge of 0. Methods can differ by half an eV or more on such a carrier, even on one structure.", "No starting structure put a second hole into the first one's distortion, so a state with two may lie lower than any here, which would deepen its level or add one.", "In the study in r²SCAN, the last hole at a charge of +1 is bound hardly more deeply, if at all, than one that traps itself in the perfect crystal, which gains 0.74 eV with its self-interaction avoided. So it may belong or pass to the host, and that charge may not be stable. In our tests on nine oxides of Zn, Cd or main-group metals, DD-RSH-CAM's gap was always wider than the measured one, by 0.7 eV on average. So this gap may be too wide, and levels may lie nearer one edge or both than is given."]}, "run_times": {"this_property": ["Our DFT code, r²SCAN DFPT permittivity and Born charges with their ground state (19 atoms, 54 k-points, further k-points of its own for the field's response): 3 s on one H100 GPU.", "Our DFT code, RPA@r²SCAN dielectric matrix at one q-point with its ground state (19 atoms, 4 k-points, 1,076 empty bands, 150 eV screening cutoff): 23 s on 16 vCPUs (AMD EPYC).", "Our DFT code, DD-RSH-CAM single point (19 atoms, 3×3×3 k-mesh): 29 s on 16 vCPUs (AMD EPYC).", "Our DFT code, DD-RSH-CAM's screened stand-in single point with band energies (19 atoms, 3×3×3 k-mesh, bands at 1 k-point): 32 s on 16 vCPUs (AMD EPYC).", "Our DFT code, r²SCAN single point (19 atoms, 54 k-points): 10 s on 4 vCPUs (AMD EPYC).", "Our DFT code, HSE06 single point with band energies (19 atoms, 3×3×3 k-mesh, bands at 1 k-point): 40 s on 16 vCPUs (AMD EPYC).", "Our DFT code, r²SCAN single point with band energies (19 atoms, 100 k-points, bands at 4 k-points): 16 s on 4 vCPUs (AMD EPYC).", "Our DFT code, r²SCAN DFPT Γ-point phonons, permittivity and Born charges with their ground state (19 atoms, 54 k-points, further k-points of its own for the field's response): 41 s on 16 vCPUs (AMD EPYC).", "pydefect, finite-size charge corrections, 15 runs: 2 to 5 s each on 4 vCPUs (AMD EPYC), summing to 47 s.", "Its runs, timed or not, include those on the perfect crystal, and the semilocal search for the defect's structures."]}}